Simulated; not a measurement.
{"material": "amorphous As₁₅Te₃₃S₂₆Se₂₆", "family": "infrared chalcogenide glasses", "design": {"base": "Te", "second": "Se", "second_percent": 26, "third": "As", "third_percent": 15, "fourth": "S", "fourth_percent": 26}, "nominal_atomic_percent": {"As": 15.0, "S": 26.0, "Se": 26.0, "Te": 33.0}, "method": "One cell of this glass. A learned potential (a NEP) made a melt of about 99 atoms at 1400 K. The DFT code then cooled it on r²SCAN+rVV10's own forces, from 1200 to 300 K at 14 K/ps under 0.3 GPa, at Γ, with large-core PAW datasets, a cutoff of 300 eV, a smearing of 0.15 eV, steps of 7 fs and a loose convergence of the electrons. It then relaxed the atoms and the volume at 0 K, with its usual datasets. One cell's values scatter about the glass's. The load was chosen to bring six trial glasses near their measured densities when a learned potential cooled them. So fast a quench leaves more disorder than a real glass has, and the composition may really crystallise or unmix. The DFT code calculated the cells in r²SCAN+rVV10 at Γ, without spin. A cell counts as relaxed if no force is over 0.15 eV/Å. A learned potential proposes how the ions follow a strain or a field, and directions in which it slides are pinned. That can leave one cell's modulus a fifth too high. The moduli are Voigt's averages, an upper bound. Neighbours are counted within 0.4 Å of the sum of their covalent radii but not across four-membered rings, and their means are over the atoms. The mean bond length averages each kind of bond's median. The formation energy is from the elements' crystals, in the same build and at the same cutoff but on their own k-meshes, with no correction. The electrons' responses are plain r²SCAN's. ε∞ and the Born charges are by perturbation theory, on a shifted 2×2×2 mesh. The spectrum is the DFT code's, of independent electrons on a 2×2×2 mesh, with the empty bands raised by HSE06's shift. Tauc's line is fitted where α is 100,000 to 400,000 per cm. The index is at 1550 nm, from that spectrum alone. The index leaves out the defects' absorption, below the Tauc gap or under 0.25 eV in r²SCAN. From that cut up to the foot of the range of Tauc's fit, or to 0.2 eV above the cut if that is higher, ε₂ is capped by a curve of Tauc's form, (1 − cut/E)², which is scaled to meet the spectrum there, so that ε₂ falls to zero with no step. That shape is a choice. The cut, and the share of ε₂ that the cap keeps, are the whole glass's. A nearly gapless cell's index can be a fifth from the others'. In plain r²SCAN this cell's gap is 1.12 eV at Γ, but 1.04 eV on the spectrum's mesh, so a gap at Γ overstates its band gap.", "check_against_measurements": "None of these values has been checked against measurements.", "atoms_in_the_cell": {"As": 14, "S": 26, "Se": 26, "Te": 33}, "density_g_per_cm3": 4.332, "youngs_modulus_gpa": null, "mean_coordination": 2.222, "mean_bond_length_angstrom": 2.455, "formation_energy_ev_per_atom": 0.047, "static_dielectric_constant": 13.165, "refractive_index": 2.974, "tauc_gap_ev": null, "bulk_modulus_gpa": null, "shear_modulus_gpa": null, "electronic_dielectric_constant": 8.814, "hse06_gap_between_levels_at_gamma_ev": 1.558, "failures": [], "structure_relaxed_by_dft": {"cubic_cell_side_angstrom": 14.617, "positions_angstrom": {"As": [[8.091, 11.746, 8.842], [7.218, 11.199, 1.158], [7.117, 2.426, 9.012], [3.708, 6.573, 14.037], [9.105, 9.535, 6.833], [4.896, 13.374, 1.596], [13.522, 3.966, 8.9], [3.758, 5.442, 4.565], [13.434, 5.998, 5.664], [7.5, 4.152, 14.14], [0.791, 10.944, 13.522], [9.199, 13.969, 9.035], [3.751, 2.207, 3.541], [3.293, 4.448, 11.242]], "S": [[13.287, 1.09, 10.681], [10.307, 1.701, 4.572], [13.351, 7.313, 10.036], [2.118, 10.698, 11.693], [13.133, 12.293, 3.776], [4.445, 4.605, 13.196], [1.839, 5.587, 7.343], [7.166, 6.437, 14.193], [10.658, 14.046, 7.318], [11.651, 1.419, 3.059], [9.005, 3.034, 7.995], [11.972, 7.497, 6.606], [8.618, 4.066, 12.133], [6.074, 12.598, 14.406], [5.758, 9.361, 1.082], [5.621, 1.019, 1.569], [9.947, 10.462, 8.756], [6.427, 12.308, 2.955], [12.425, 5.643, 3.708], [12.057, 2.433, 9.728], [13.501, 10.681, 10.463], [10.741, 10.597, 0.358], [12.61, 5.446, 10.415], [4.653, 10.729, 7.242], [0.749, 7.334, 10.522], [12.357, 2.645, 13.989]], "Se": [[3.506, 10.541, 3.893], [8.002, 11.553, 6.193], [7.057, 9.102, 4.494], [1.52, 2.971, 0.61], [8.212, 11.941, 11.546], [2.205, 3.565, 4.913], [4.708, 13.868, 5.403], [3.782, 2.098, 10.699], [4.815, 4.231, 2.747], [11.817, 9.266, 1.71], [9.204, 1.77, 0.772], [7.312, 8.349, 8.161], [4.883, 5.48, 9.714], [10.495, 9.433, 3.697], [2.611, 6.904, 3.012], [12.326, 4.165, 6.817], [0.014, 12.177, 2.182], [4.171, 7.799, 11.986], [1.388, 5.915, 13.834], [7.03, 0.121, 8.337], [13.767, 13.764, 5.302], [2.368, 14.2, 5.246], [9.355, 4.198, 1.033], [4.022, 10.069, 12.608], [13.847, 9.115, 13.475], [10.725, 7.538, 13.352]], "Te": [[1.48, 11.24, 7.691], [9.056, 7.255, 0.766], [14.301, 4.306, 2.427], [7.691, 1.31, 2.796], [10.865, 11.998, 11.884], [10.405, 14.144, 13.536], [13.46, 11.693, 8.296], [0.311, 7.697, 0.661], [9.494, 14.013, 5.211], [13.902, 1.482, 4.005], [1.599, 0.545, 1.287], [12.8, 4.878, 0.14], [2.898, 14.093, 13.639], [3.887, 4.182, 7.806], [13.641, 14.012, 0.519], [1.716, 0.7, 7.445], [7.477, 9.59, 12.255], [4.99, 1.088, 12.687], [8.308, 5.411, 7.764], [6.906, 6.671, 3.697], [13.858, 12.537, 12.142], [1.857, 7.713, 8.4], [14.344, 2.108, 12.661], [2.574, 13.321, 9.112], [10.855, 12.838, 1.385], [5.578, 1.646, 5.402], [12.333, 9.571, 5.482], [5.353, 8.707, 6.514], [9.249, 7.777, 11.31], [9.024, 5.64, 5.119], [3.601, 10.316, 1.333], [1.668, 8.812, 4.379], [8.047, 1.826, 11.459]]}}, "notes_on_the_results": {"why_null": "Values of tauc_gap_ev that aren't known to be sound are left out. Values of youngs_modulus_gpa, bulk_modulus_gpa and shear_modulus_gpa that aren't known to be sound are left out."}, "run_times": ["melt and quench on a learned NEP in LAMMPS, and an anneal on PET-MAD-S 1.6, of which only 4 hot melts are used here, 6 runs (96 to 101 atoms): 973 to 1,135 s each on 4 vCPUs (AMD EPYC).", "r²SCAN+rVV10 dynamics in the DFT code, for one of a quench's four stages, 16 runs (96 to 101 atoms): 250 to 522 s each on one H100.", "r²SCAN+rVV10 relaxation, 4 runs (96 to 101 atoms): 172 to 400 s each on 8 vCPUs (AMD EPYC, Intel Xeon).", "r²SCAN optical spectrum and HSE06 levels in the DFT code, 4 runs (96 to 101 atoms): 115 to 241 s each on 16 vCPUs (AMD EPYC, Intel Xeon).", "r²SCAN+rVV10 elastic constants in the DFT code, with the ions' moves proposed by the learned potential PET-MAD-S 1.6, 4 runs (96 to 101 atoms): 256 to 616 s each on 16 vCPUs (AMD EPYC, Intel Xeon).", "r²SCAN response to a field in the DFT code, 4 runs (96 to 101 atoms): 19 to 26 s each on one H100.", "r²SCAN+rVV10 force constants in the DFT code, along moves proposed by the learned potential PET-MAD-S 1.6, 4 runs (96 to 101 atoms): 135 to 292 s each on 16 vCPUs (AMD EPYC, Intel Xeon)."]}